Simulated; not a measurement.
{"formula": "Yb2Au3Sn2", "space_group": "R-3m", "property": "plasma frequency and Fermi velocity", "method": {"name": "r²SCAN", "program": "The DFT code and BoltzTraP2 26.3.1", "known_error": "In our tests on 28 metals, its plasma frequencies missed the measured ones by 13% in the median and were mostly too high, most of all in the magnets Fe and FeSn, at 1.7 and 2.6 times the measured."}, "notes": ["BoltzTraP2 interpolated the bands from 515 irreducible k-points. The sums over the Fermi surface are at 300 K, without spin–orbit coupling. The plasma frequency is Drude's, unscreened. All electrons are taken to have one mean free path λ, which isn't calculated. Correlations that make electrons heavier are left out.", "The remaining notes are on the crystal's structure and ground state.", "r²SCAN binds trivalent Yb too weakly, by about 0.6 eV for each Yb atom beyond its usual error, and divalent YbCl₂ by 0.4, in our tests against measurement. It also puts Yb's filled 4f levels too high, which narrows the gap of a compound of divalent Yb or closes it."], "caution": "The crystal's structure or ground state is in some doubt; see the notes after the results.", "values": {"plasma_frequency_eV": 2.7, "rms_fermi_velocity_1e5_m_per_s": 3.53, "resistivity_times_mean_free_path_1e-16_ohm_m2": 25.5, "lowest_plasma_frequency_eV": 1.96, "highest_plasma_frequency_eV": 3.0, "resistivity_times_mean_free_path_along_best_axis_1e-16_ohm_m2": 20.7, "resistivity_times_mean_free_path_along_worst_axis_1e-16_ohm_m2": 47.1}, "structure": {"cell": {"a": 4.784, "c": 47.297}, "sites": [["Yb", "3a", 0, 0, 0], ["Yb", "3b", 0, 0, 0.5], ["Yb", "6c", 0, 0, 0.0776], ["Au", "6c", 0, 0, 0.1431], ["Au", "6c", 0, 0, 0.2986], ["Au", "6c", 0, 0, 0.4344], ["Sn", "6c", 0, 0, 0.2088], ["Sn", "6c", 0, 0, 0.3738]], "relaxed_in": "r²SCAN", "starting_structure": "a measured one from the Crystallography Open Database"}, "ground_state": {"method": "r²SCAN", "program": "dft", "energy_above_hull_meV_per_atom": 0, "magnetic_order": "none"}, "notes_on_the_results": {"notes": ["The plasma frequency is 3.00 eV in the ab plane and 1.96 along c, with a root mean square of 2.70. On their own k-mesh, these sums have 0.50 states per eV and atom at the Fermi level.", "The resistivity times λ is 20.7 × 10⁻¹⁶ Ω m² in the ab plane and 47.1 along c, with a harmonic mean of 25.5.", "The remaining notes are on the crystal's structure and ground state.", "Spin–orbit coupling takes the ground state's density of states at the Fermi level from 0.60 to 2.70 per eV per atom. So large a change may come from a sharp peak, and is then unreliable."]}, "run_times": {"this_property": ["r²SCAN single point with band energies (14 atoms, 128 k-points, bands at 30 k-points): 28 s on 4 vCPUs (AMD EPYC).", "r²SCAN single point with band energies, 6 runs (14 atoms, 128 k-points): from 15 s (bands at 88 k-points) to 57 s (bands at 320 k-points) on 16 vCPUs (AMD EPYC), summing to 3.9 min.", "BoltzTraP2, band interpolation and Boltzmann transport, 4 runs (14 atoms, 38 bands): from 7 s (30 irreducible k-points) to 10 s (515 irreducible k-points) on 4 vCPUs (AMD EPYC), summing to 34 s.", "Together these used 67 vCPU-minutes."]}}